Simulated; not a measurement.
{"formula": "SrNiO3", "space_group": "P6_3/mmc", "property": "core-level binding energy in X-ray photoemission", "of": {"line": "Ni 2p3/2"}, "method": {"name": "r²SCAN+U (U = 2.4 eV on Ni) without the valence electrons' spin–orbit coupling, with a core electron taken out of one atom in a supercell of 60 atoms, and the valence electrons relaxed (ΔSCF)", "program": "dft", "known_error": "We have set no line with a U against a measurement. Without one, r²SCAN's own energies in crystals with a gap were usually too high, by up to 1.3 eV for a 1s line and 3.8 for others."}, "notes": ["The hole leaves the supercell charged. The DFT code adds 0.41 eV for its periodic images, with the electrons' permittivity of 4.6 to 8.1 that it gives in r²SCAN.", "Counted from the valence band's top, an energy tells as much of that top as of the atom's charge, and a spectrum that is counted from the Fermi level would lie higher.", "The energies are the calculation's own, with no measured line to set their scale. In the supercell, the DFT code's search for a lower state of the electrons was off. Satellites, vibrations and surfaces are left out.", "The remaining notes are on the crystal's structure and ground state.", "In a compound of low-spin Fe, Co or Ni without moments, the gap in r²SCAN+U can be too wide as well as too narrow."], "caution": "The crystal's structure or ground state is in some doubt; see the notes after the results.", "values": {"binding_energy_from_the_valence_band_top_eV": 857.73, "counted_from": "the valence band's top"}, "structure": {"cell": {"a": 5.379, "c": 4.735}, "sites": [["Sr", "2c", "1/3", "2/3", 0.25], ["Ni", "2a", 0, 0, 0], ["O", "6h", 0.8459, 0.6918, 0.25]], "relaxed_in": "r²SCAN+U (U = 2.4 eV on Ni)", "starting_structure": "a calculated one from the Materials Cloud three-dimensional crystals database, as copied in the data set Massive Atomic Diversity"}, "ground_state": {"method": "r²SCAN+U", "program": "dft", "energy_above_hull_meV_per_atom": 17, "magnetic_order": "none"}, "notes_on_the_results": {"notes": ["The same calculation in plain r²SCAN gives 858.06 eV.", "The remaining notes are on the crystal's structure and ground state.", "The crystal lies 17 meV per atom above another structure of this formula, one from our own calculations in space group Pnma."]}, "run_times": {"this_property": ["r²SCAN+U single point (10 atoms, 162 k-points): 7 s on 4 vCPUs (AMD EPYC).", "r²SCAN DFPT permittivity and Born charges with their ground state (10 atoms, 6×6×6 k-mesh, 6×6×6 k-mesh for the density and further k-points of its own for the field's response): 9 s on 16 vCPUs (AMD EPYC).", "pydefect, image-charge correction: 2 s on 4 vCPUs (AMD EPYC).", "r²SCAN+U ΔSCF core-level binding energy from a ground state and a spin-polarised core-hole run (60 atoms, 3×3×3 k-mesh): 64 s on 16 vCPUs (AMD EPYC).", "r²SCAN single point (10 atoms, 162 k-points): 6 s on 4 vCPUs (AMD EPYC).", "r²SCAN ΔSCF core-level binding energy from a ground state and a spin-polarised core-hole run (60 atoms, 3×3×3 k-mesh): 64 s on 16 vCPUs (AMD EPYC).", "Together these used 38 vCPU-minutes."]}}